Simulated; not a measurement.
{"formula": "WPt8Zn2", "space_group": "C2/m", "property": "Bader charges", "method": {"name": "r²SCAN, with Bader's analysis of the density", "program": "our DFT code", "known_error": "In our tests on over 100 crystals, our DFT code's and VASP's mean charges of an element differed by 0.01 e in the median, and by about 0.3 e at most, in perchlorates, where our DFT code's match a calculation with all the electrons."}, "notes": ["Sites are numbered by element in the order of the structure's list, and are given only where an element's atoms differ by 0.05 e or more.", "A Bader charge is not an oxidation state: in a salt it's usually smaller, and in an alloy it also counts how the atoms share the space.", "Our own script averages the atoms' charges, and gives any maximum of the density on a bond between two like atoms of a non-metal or metalloid to those atoms.", "Electrons between the atoms, as in an electride, count as an atom's unless the density has a maximum there.", "The values leave out spin–orbit coupling."], "structure": {"cell": {"a": 14.015, "b": 3.948, "c": 6.215, "beta": 106.76}, "sites": [["W", "2a", 0, 0, 0], ["Pt", "4i", 0.098, 0, 0.4483], ["Pt", "4i", 0.1815, 0, 0.9224], ["Pt", "4i", 0.3631, 0, 0.8186], ["Pt", "4i", 0.4553, 0, 0.2733], ["Zn", "4i", 0.2788, 0, 0.3634]], "relaxed_in": "r²SCAN", "starting_structure": "a calculated one from the Alexandria database"}, "values": {"mean_charges_e": {"W": 1.46, "Pt": -0.36, "Zn": 0.71}, "charges_of_unlike_sites_e": {"Pt1": -0.4, "Pt2": -0.33, "Pt3": -0.4, "Pt4": -0.31}, "mean_basin_volumes_Å3": {"W": 12.4, "Pt": 16.5, "Zn": 10.2}}, "ground_state": {"method": "r²SCAN", "program": "our DFT code", "energy_above_hull_meV_per_atom": 53, "magnetic_order": "none"}, "run_times": {"this_property": ["Our DFT code, r²SCAN single point with Bader charges (11 atoms, 600 k-points): 20 s on 16 vCPUs (AMD EPYC)."]}}